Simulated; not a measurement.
{"property": "core-level binding energies and their shifts (XPS)", "surface": "α-cristobalite SiO₂(101) with 2.4 OSiMe₃ and 2.4 OH per nm²", "species": "TiBr4 (titanium tetrabromide), adsorbed whole. Its Ti is bonded to 1 O of the surface. It accepts 1 hydrogen bond.", "structure_from": "r²SCAN+rVV10 in our DFT code relaxed it, after a search with a learned potential. It's the lowest structure found in which the adsorbate stays whole, and its reactions, which may lead lower, weren't searched for. In that functional it lies at -0.56 eV from the clean slab and the free adsorbate.", "series": ["Core levels after adsorption of compounds of Ti on α-cristobalite SiO₂(101) with 2.4 OSiMe₃ and 2.4 OH per nm², changing the ligands", "Core levels after adsorption of TiBr4 on the metals, nitrides and oxides that meet in selective deposition, changing the surface"], "slab": "The slab was cut from the bulk crystal, with two sheets of tetrahedra. Its lowest layers are held at the bulk's places, and their cut bonds are capped with H. Its top was annealed with the learned potential PET-MAD-S 1.6, and r²SCAN+rVV10 then chose among several forms. SiMe₃ took the place of H in half of the silanols. Here its cell has 64 O, 36 Si, 48 H, 12 C, Ti and 4 Br in all, on 1.63 nm², which makes 0.61 of the added species per nm². The groups are crowded, and this is one of several ways to place them.", "definition": "A binding energy is the energy that takes one electron out of that atom's core shell, with the other electrons relaxed and the nuclei held, as in the main line of an X-ray photoelectron spectrum (XPS). It counts from the clean face's vacuum level, with the substrate's own lines held where they are on the clean face, as spectra are aligned in practice. A measured spectrum counts from the sample's Fermi level, and so lies several eV lower, so it's the distances between the lines here, the substrate's included, that compare with one. A shift is this line less the other, so that a positive one is a higher binding energy. Its initial-state part is the change in the depth of the shell's Kohn–Sham level without a hole, and its final-state part is the rest, which is negative where the hole is better screened. Satellites, multiplets and vibrations are left out.", "method": "Plane-wave PAW DFT in VASP 6.6.1, in r²SCAN, HSE06 and PBEsol, all on that one structure, with a cutoff of 450 eV, real-space projectors, Gaussian smearing of 0.05 eV, the Γ point, and the Coulomb kernel cut off across the vacuum. The PAW files are O, Si_GW, H, C, Ti_sv and Br_GW. Each energy is the difference of two self-consistent total energies, with and without the hole (ΔSCF). The hole is spherical and has no spin, and the rest of the core is frozen. The runs have no spin. The electron leaves the slab. Our own classical correction turns the thin slab, with a hole in every cell, into a thick solid with one hole. It treats the hole as a charge in a layered dielectric (after Komsa and Pasquarello, Phys. Rev. Lett. 110, 095505, 2013), whose permittivity is the slab's own answer to a field in r²SCAN. With a hole the bands' fillings are held, with few or no empty bands, so VASP's warnings of too few bands and of their order are expected. The energy is minimised until a step gains under 3 meV, or for at most 16 steps (twice, if those still gain over 30), in PBEsol from the ground state's orbitals, and then in each other functional from the last one's. That aims at the state which grows out of the ground state, though where the hole pulls an empty level down, electrons can drift into it. Charges are Bader's, from critic2, and count the hole's own. They're only a rough guide to a shift, since a hole makes its atom's basin swell, and the border between two atoms of one element moves easily. So a species' gain of Bader electrons overstates what the hole draws from the slab, most of all where its atom is bonded to the surface. A bond here is a distance within about 0.4 Å of the sum of two covalent radii.", "scale": "The calculation gives only differences, so each functional is made to match one measured line of each element, which no shift depends on: Ti 2p3/2 at 453.8 eV from the Fermi level in titanium (as given by the X-Ray Data Booklet), with HSE06 made to match r²SCAN on TiCl4 gas instead; Br 3d5/2 at 77.36 eV in HBr gas (as given by Beach, 1985); O 1s at 539.9 eV in H2O gas (as given by Ozaki et al., 2016); Si 2p3/2 at 107.1 eV in SiH4 gas (our estimate from the 107.3 eV that Ozaki et al., 2016 give for Si 2p, which we take for the doublet's centre). ", "known_errors": "Our lab check was on OH, water and small molecules on oxides, half of them on TiO₂. r²SCAN missed 14 measured shifts between two lines of one element in one sample by 0.30 eV on average, or 11% of their mean size (HSE06 by 0.31 eV and PBEsol by 0.29 eV), and by 1.1 at most, and had the right sign in 14 of the 14 of 0.2 eV or more. It missed 4 distances between lines of unlike elements by 0.34 eV on average, or 0.16% (HSE06 by 0.26 eV and PBEsol by 0.53 eV), and by 0.5 at most. That met our own marks. It had no case like this one, with such a species on this sort of substrate, so these values' errors may be larger. A transition metal's own line in a compound is less sure: r²SCAN missed 6 measured shifts of Ti, Cr, Fe and Co between gases by 0.45 eV on average, or 18% (HSE06 by 0.30 eV). The scale of Ti is set in a metallic crystal, and carries over to other materials less well. On such scales r²SCAN's binding energies of gases were off from measurements by -0.1 to +0.1 eV for Sn, -1.2 to -0.3 eV for Ti, -1.1 to -0.3 eV for Cr, +0.3 to +0.4 eV for Fe and +0.2 to +0.9 eV for Co (at most 0.3%), and no other element was tested. A distance between such a line and another element's has that error too, and shifts between like compounds should be surer. On the molecules by which we chose the PAW files, r²SCAN's shifts differed on average from those of all-electron PySCF, whose whole core relaxes, by 0.09 eV for Ti (3%; 3 molecules; 0.10 eV in the final-state part alone), 0.08 eV for Br (3%; 4 molecules; 0.01 eV in the final-state part alone), 0.03 eV for O (2%; 8 molecules; 0.05 eV in the final-state part alone) and 0.18 eV for Si (7%; 6 molecules; 0.11 eV in the final-state part alone). In tests on a few insulators and semiconductors, a line moved by 0.03 eV on average and 0.16 at most with the holes twice as far apart, at the same coverage (21 holes, in PBEsol); by 0.03 eV on average and 0.10 at most with a thicker slab (9 holes, in PBEsol); by 0.01 eV on average and 0.08 at most with a finer k-mesh (15 holes, in PBEsol); by 0.03 eV on average and 0.13 at most with a cutoff of 600 eV and exact projectors (9 holes, in r²SCAN). Between our thin slabs of one compound, the distance of the substrate's own lines from each other varies by up to about 0.4 eV (0.7 in SrTiO₃). No shift of a surface species from a free molecule was checked against measurements, and such a one also has the error of the face's vacuum level. The lines are for this coverage, and include the field of the species in the other cells. In three PBEsol tests outside metals, a quarter of the coverage moved a line by 0.14 to 0.37 eV, or 14 to 27% of the species' change to the vacuum level. A line also depends on its structure: bonds 0.02 Å shorter moved one molecule's Hf 4f by 0.22 eV.", "substrate": {"about": "Its own lines are of a hole on one atom near the clean slab's middle, which is only 7 Å under its outermost atoms, moved by their initial-state shifts to the mean of that element's atoms there.", "binding_energy_eV": {"Si 2p3/2": {"r²SCAN": 107.84, "HSE06": 107.87, "PBEsol": 107.58}, "O 1s": {"r²SCAN": 537.27, "HSE06": 537.23, "PBEsol": 537.22}}, "electronic_permittivity_in_the_slab's_middle_in_r²SCAN": 2.2, "change_of_the_vacuum_level_from_the_clean_face's_in_r²SCAN_eV": 0.46}, "lines": [{"line": "Ti 2p3/2", "atom": "Ti1", "which_is": "Ti in TiBr4, bonded to 4 Br, and to O of the surface", "atoms_like_it_with_itself": 1, "bond_lengths_ang": {"Br": [2.32, 2.36, 2.38, 2.4], "surface O": [2.27]}, "height_over_the_clean_face's_outermost_heavy_atom_ang": -1.3, "doubt": "Its energy was slow to settle, probably as electrons drifted into a level that the hole pulls down. So every functional's value may include some or all of that transfer, and a measured line may be split, or lie higher. ", "binding_energy_eV": {"r²SCAN": 462.65, "HSE06": 462.67, "PBEsol": 462.2}, "shifts": [{"from": "free TiBr4's Ti bonded to 4 Br", "eV": {"r²SCAN": -1.5, "HSE06": -1.42, "PBEsol": -1.56}, "initial-state_part_in_r²SCAN_eV": -0.47, "final-state_part_in_r²SCAN_eV": -1.03}], "in_r²SCAN": {"bader_charge_without_and_with_the_hole_e": [1.89, 1.59], "species'_gain_of_bader_electrons_with_the_hole": 0.26, "correction_for_the_hole's_images_already_included_eV": 2.17}}, {"line": "Br 3d5/2", "atom": "Br2", "which_is": "Br in TiBr4, bonded to Ti", "atoms_like_it_with_itself": 4, "bond_lengths_ang": {"Ti": [2.36]}, "height_over_the_clean_face's_outermost_heavy_atom_ang": 1.0, "binding_energy_eV": {"r²SCAN": 74.11, "HSE06": 74.15, "PBEsol": 74.1}, "shifts": [{"from": "free TiBr4's Br bonded to Ti", "eV": {"r²SCAN": -1.93, "HSE06": -1.93, "PBEsol": -1.95}, "initial-state_part_in_r²SCAN_eV": -1.03, "final-state_part_in_r²SCAN_eV": -0.9}], "in_r²SCAN": {"bader_charge_without_and_with_the_hole_e": [-0.47, 0.12], "species'_gain_of_bader_electrons_with_the_hole": 0.14, "range_of_the_like_atoms'_initial-state_shifts_from_this_one_eV": [-0.09, 0.34], "correction_for_the_hole's_images_already_included_eV": 2.24}}, {"line": "O 1s", "atom": "O3", "which_is": "surface O bonded to H and Si, and to Ti of the species", "atoms_like_it_with_itself": 1, "bond_lengths_ang": {"H": [0.97], "Si": [1.67], "species Ti": [2.27]}, "height_over_the_clean_face's_outermost_heavy_atom_ang": -3.3, "binding_energy_eV": {"r²SCAN": 538.3, "HSE06": 538.31, "PBEsol": 538.15}, "shifts": [{"from": "the substrate's own line", "eV": {"r²SCAN": 1.03, "HSE06": 1.08, "PBEsol": 0.93}, "initial-state_part_in_r²SCAN_eV": 1.25, "final-state_part_in_r²SCAN_eV": -0.22}], "in_r²SCAN": {"bader_charge_without_and_with_the_hole_e": [-1.48, null], "correction_for_the_hole's_images_already_included_eV": 2.1}}], "agreement_of_the_functionals": {"shifts_whose_sign_they_agree_on": 3, "shifts_whose_sign_they_disagree_on": 0, "their_mean_span": "0.10 eV, or 7% of the shifts' mean size"}, "clean_face's_top_atoms'_binding_energies_in_r²SCAN_eV": ["O bonded to H and Si, 3.3 Å deep: 537.76", "O bonded to 2 Si, 2.7 Å deep: 536.72"], "structure": {"about": "In Å, with z along the outward normal. The atoms with lines are numbered, and the rest of the species and the slab's nearest atoms follow.", "cell_ang": [[12.857, 0.0, 0.0], [-2.052, 12.692, 0.0], [0.0, 0.0, 23.0]], "atoms": ["Ti1 0.00 0.00 0.00", "Br2 -0.38 -0.47 2.28", "O3 0.49 0.80 -2.06", "Br -1.07 2.14 0.07", "Br -1.33 -1.62 -1.00", "Br 2.24 -0.82 -0.03", "H 0.14 1.71 -2.03", "Si 0.58 0.16 -3.60", "H 3.71 -1.71 -1.88", "O 1.34 -1.24 -3.46", "O 1.42 1.19 -4.51", "O -0.89 -0.06 -4.21", "H -3.11 -1.42 1.19", "H 2.14 1.97 0.74", "H -0.23 -3.44 0.99", "H 5.20 -0.65 -0.31", "H -3.53 -3.60 -0.16", "O -3.26 -0.53 -3.19", "H -3.80 0.99 -0.96", "H 0.50 4.49 1.65", "O 0.96 3.63 -3.71", "H 4.48 0.83 1.74", "H 2.01 3.31 -0.42", "O 4.32 -2.40 -2.15", "H 2.43 -4.19 -0.04", "O -2.37 1.95 -3.48", "H -0.98 5.34 1.23", "O -2.10 -3.69 -3.59", "Si 2.04 2.69 -4.48", "H -2.90 5.07 0.19"]}, "run_times": ["the ground state of a slab in VASP, in PBEsol and then r²SCAN and then HSE06, with its answer to a field (165 atoms): 2,042 s on 16 vCPUs (AMD EPYC).", "a core hole of a slab in VASP, in PBEsol and then r²SCAN and then HSE06, 3 runs (165 atoms): 846 to 1,654 s each on 16 vCPUs (AMD EPYC, Intel Xeon)."]}